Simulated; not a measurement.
{"formula": "Cs3Pb2P7O21", "space_group": "P-1", "property": "effective masses", "method": {"name": "r²SCAN without spin–orbit coupling or phonons, as the bare bands' conductivity masses, averaged over each edge's carriers at 300 K", "program": "The DFT code and BoltzTraP2 26.3.1"}, "notes": ["A carrier's mass is the harmonic mean over directions.", "The distance to the next band is the least at one k-point, among the states within 0.1 eV of the edge.", "A density-of-states mass gives the effective density of states at 300 K, and can lie under the conductivity mass where a band isn't parabolic.", "Spin–orbit coupling on its heavy atoms can change the masses markedly.", "Values are capped at 50 mₑ. A heavier mass is only rough, and the interpolation's noise can make it far too light.", "Coordinates of k are in the reciprocal axes of the conventional cell.", "The remaining notes are on the crystal's structure and ground state.", "The gap in r²SCAN is typically 20 to 30% too narrow, by our tests.", "With spin–orbit coupling a gap in r²SCAN is usually too narrow, so it needn't be nearer the real one than the gap without."], "caution": "Some of these results are doubtful; see the notes after them.", "structure": {"cell": {"a": 6.805, "b": 7.916, "c": 22.226, "alpha": 86.49, "beta": 83.11, "gamma": 65.88}, "sites": [["Cs", "2i", 0.128, 0.3144, 0.2355], ["Cs", "2i", 0.2475, 0.7902, 0.8881], ["Cs", "2i", 0.3011, 0.8021, 0.4211], ["Pb", "2i", 0.3937, 0.8302, 0.1146], ["Pb", "2i", 0.4145, 0.8109, 0.6244], ["P", "2i", 0.0135, 0.338, 0.9342], ["P", "2i", 0.0396, 0.5955, 0.5887], ["P", "2i", 0.0453, 0.8786, 0.2659], ["P", "2i", 0.195, 0.2549, 0.5177], ["P", "2i", 0.2745, 0.2723, 0.038], ["P", "2i", 0.3628, 0.1517, 0.7462], ["P", "2i", 0.4663, 0.5593, 0.2493], ["O", "2i", -0.0011, 0.2986, 0.4762], ["O", "2i", 0.0466, -0.0008, 0.6806], ["O", "2i", 0.0452, 0.8057, 0.0888], ["O", "2i", 0.0666, 0.3892, 0.5742], ["O", "2i", 0.0862, 0.269, 0.0016], ["O", "2i", 0.1061, 0.9574, 0.2077], ["O", "2i", 0.1049, 0.2255, 0.7461], ["O", "2i", 0.1599, 0.3226, 0.3687], ["O", "2i", 0.1747, 0.3989, 0.8995], ["O", "2i", 0.2122, 0.4885, 0.0484], ["O", "2i", 0.2485, 0.0628, 0.5411], ["O", "2i", 0.2497, 0.5879, 0.6045], ["O", "2i", 0.2492, 0.183, 0.0981], ["O", "2i", 0.2501, 0.7002, 0.2871], ["O", "2i", 0.3618, 0.3131, 0.4855], ["O", "2i", 0.3622, 0.3569, 0.7416], ["O", "2i", 0.43, 0.564, 0.1841], ["O", "2i", 0.4313, 0.0624, 0.8055], ["O", "2i", 0.461, 0.6252, 0.7204], ["O", "2i", 0.4764, 0.0496, 0.6895], ["O", "2i", 0.4901, 0.2018, 0.0021]], "relaxed_in": "r²SCAN", "starting_structure": "a measured one from the Crystallography Open Database"}, "values": {"electron_mass_mₑ": 3.4, "electron_masses_by_direction_mₑ": {"at 3° from b": 1.8, "at 15° from the normal to the bc plane": 4.4, "at 9° from the normal to the ab plane": 13}, "electron_density_of_states_mass_mₑ": 4.6, "effective_density_of_conduction_states_at_300_K_per_cm3": 2.4e+20, "conduction_bottom_at": "near k = (0.37, 0.36, 0.64)", "distance_to_the_next_conduction_band_eV": 0.0, "hole_mass_mₑ": 18, "hole_masses_by_direction_mₑ": {"at 3° from [1−10]": 7.1, "at 33° from [11−1]": "over 50", "along [111]": "over 50"}, "hole_density_of_states_mass_mₑ": 8.6, "effective_density_of_valence_states_at_300_K_per_cm3": 6.3e+20, "valence_top_at": "near k = (0.37, 0.36, 0.64)", "distance_to_the_next_valence_band_eV": 0.03}, "ground_state": {"method": "r²SCAN", "program": "dft", "energy_above_hull_meV_per_atom": 0, "magnetic_order": "none"}, "notes_on_the_results": {"notes": ["Holes, whose edge lies at a point near k = (0.37, 0.36, 0.64): 7.06 mₑ at 3° from [1−10], 58 at 33° from [11−1] and 89 along [111], with a harmonic mean of 17.6. Their density-of-states mass, with all bands and valleys, is 8.57 mₑ. At the edge's own wavevector, the next band lies 0.09 eV lower. Among the states within 0.1 eV of the edge, that vertical distance falls to about 0.03 eV.", "The remaining notes are on the crystal's structure and ground state.", "The ground state's band edges weren't searched for again with spin–orbit coupling, so its gap with that may be too wide."], "on_the_method": {"known_error": "We have no test on bands as narrow as its electrons' and holes', whose masses depend strongly on the functional, and whose real carriers often hop as small polarons."}}, "run_times": {"this_property": ["r²SCAN single point with band energies, 7 runs (66 atoms, 12 k-points): from 18 s (bands at 2 k-points) to 2.9 min (bands at 320 k-points) on 16 vCPUs (AMD EPYC), summing to 10 min.", "BoltzTraP2, band interpolation and Boltzmann transport (66 atoms, 10 bands, 522 irreducible k-points): 15 s on 4 vCPUs (AMD EPYC).", "Together these used 2.8 vCPU-hours."]}}